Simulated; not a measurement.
{"formula": "SrZn2Al3", "space_group": "P6/mmm", "property": "Bader charges", "method": {"name": "r²SCAN, with Bader's analysis of the density", "program": "our DFT code", "known_error": "In our tests on over 100 crystals, our DFT code's and VASP's mean charges of an element differed by 0.01 e in the median, and by about 0.3 e at most, in perchlorates, where our DFT code's match a calculation with all the electrons."}, "notes": ["A Bader charge is not an oxidation state: in a salt it's usually smaller, and in an alloy it also counts how the atoms share the space.", "Our own script averages the atoms' charges, and gives any maximum of the density on a bond between two like atoms of a non-metal or metalloid to those atoms.", "Electrons between the atoms, as in an electride, count as an atom's unless the density has a maximum there."], "structure": {"cell": {"a": 5.685, "c": 4.201}, "sites": [["Sr", "1a", 0, 0, 0], ["Zn", "2c", "1/3", "2/3", 0], ["Al", "3g", 0.5, 0, 0.5]], "relaxed_in": "r²SCAN", "starting_structure": "a calculated one from the Alexandria database"}, "values": {"mean_charges_e": {"Sr": 1.32, "Zn": -1.02, "Al": 0.24}, "mean_basin_volumes_Å3": {"Sr": 19.2, "Zn": 21.6, "Al": 18.4}}, "ground_state": {"method": "r²SCAN", "program": "our DFT code", "energy_above_hull_meV_per_atom": 50, "magnetic_order": "none"}, "run_times": {"this_property": ["Our DFT code, r²SCAN single point with Bader charges (6 atoms, 972 k-points): 11 s on 4 vCPUs (AMD EPYC)."]}}